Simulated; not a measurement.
{"formula": "GaHfSbO6", "space_group": "P4_2nm", "property": "relaxed structure and formation energy", "method": {"name": "r²SCAN", "program": "dft", "known_error": "On oxides and halides in our tests, it missed measured formation enthalpies by 0.07 eV per atom and volumes by 1% on average. Its competing phases and elements may have used any of our builds. Put on one zero, their energies agreed within 0.13 meV per atom in nine of ten, but about one magnetic run in fifty ended in another state."}, "notes": ["A learned potential took the relaxation's first steps, and DFT finished it. No distortion of lower symmetry was looked for, except any that an order of spins or orbitals brings, so the crystal may be unstable against one.", "The values with spin–orbit coupling rest on a further run, with no atom moved. All the others leave it out.", "The hull is built from a list of measured and predicted phases of these elements, in the same method. Most of those were relaxed by a learned potential and then loosely by DFT, which in a few left the potential's cell as it was.", "In our tests the cohesive energies of 22 transition metals missed by 0.4 eV per atom on average, and a compound carries its elements' errors in proportion.", "A label such as O1 counts that element's sites, in the structure's order.", "Our list of phases has no other structure of this formula, so none was compared.", "The gap in r²SCAN is typically 20 to 30% too narrow, by our tests."], "values": {"formation_energy_eV_per_atom": -2.431, "energy_above_hull_meV_per_atom": 35, "cohesive_energy_eV_per_atom": 5.63, "band_gap_eV": 3.22, "gap_is_direct": true, "least_direct_gap_eV": 3.22, "density_g_per_cm3": 7.55, "volume_Å3_per_atom": 11.39, "magnetic_order": "none", "formation_energy_with_spin_orbit_eV_per_atom": -2.425, "band_gap_with_spin_orbit_eV": 3.22, "least_direct_gap_with_spin_orbit_eV": 3.22, "dimensions_of_bonding": 3, "is_polar": true, "nearest_neighbours_Å": {"Sb–O": 1.98, "Ga–O": 1.99, "Hf–O": 2.06}, "neighbours": {"Ga": "6 O (2 at 1.99, 2 at 2.00 and 2 at 2.01 Å) [GaO₆ octahedron, angles 77 to 100°]", "Hf": "6 O (2 at 2.06, 2 at 2.07 and 2 at 2.09 Å) [HfO₆ octahedron, angles 78 to 101°]", "Sb": "6 O (2 at 1.98 and 4 at 1.99 Å) [SbO₆ octahedron, angles 78 to 100°]", "O1": "1 Sb at 1.98 Å, 1 Ga at 1.99 Å and 1 Hf at 2.07 Å", "O2": "1 Sb at 1.99 Å, 1 Ga at 2.00 Å and 1 Hf at 2.09 Å", "O3": "1 Sb at 1.99 Å, 1 Ga at 2.01 Å and 1 Hf at 2.06 Å"}, "shortest_distances_of_other_pairs_Å": {"Ga–Hf": 3.09, "Ga–Sb": 3.1, "Hf–Sb": 3.12}, "lowest_mixture_of_other_formulas": [{"formula": "GaSbO4", "space_group": "I4_1md", "share_of_atoms": 0.667, "formation_energy_eV_per_atom": -1.797, "structure_is_from": "OQMD"}, {"formula": "HfO2", "space_group": "P2_1/c", "share_of_atoms": 0.333, "formation_energy_eV_per_atom": -3.802, "structure_is_from": "the Materials Project"}], "energy_above_that_mixture_meV_per_atom": 35}, "structure": {"cell": {"a": 4.693, "c": 9.307}, "sites": [["Ga", "2a", 0, 0, 0], ["Hf", "2a", 0, 0, 0.3317], ["Sb", "2a", 0, 0, 0.6669], ["O", "4c", 0.1878, 0.1878, 0.8328], ["O", "4c", 0.1988, 0.1988, 0.5064], ["O", "4c", 0.2002, 0.2002, 0.1621]], "relaxed_in": "r²SCAN", "before_relaxation": {"source": "a calculated one from the Alexandria database", "space_group": "P4_2nm", "cell": {"a": 4.745, "c": 9.397}, "sites": [["Ga", "2a", 0, 0, 0], ["Hf", "2a", 0, 0, 0.3317], ["Sb", "2a", 0, 0, 0.6672], ["O", "4c", 0.189, 0.189, 0.833], ["O", "4c", 0.1973, 0.1973, 0.5054], ["O", "4c", 0.1992, 0.1992, 0.1638]]}}, "notes_on_the_results": {"notes": ["Through its 6 O, Ga shares edges with 1 Hf and 1 Sb, and corners with 4 Hf and 4 Sb. Through its 6 O, Hf shares edges with 1 Ga and 1 Sb, and corners with 4 Ga and 4 Sb. Through its 6 O, Sb shares edges with 1 Ga and 1 Hf, and corners with 4 Ga and 4 Hf.", "The formation energy is relative to α-Ga, hcp Hf, rhombohedral Sb and O₂ molecules.", "No moments survive from a start with parallel spins.", "The band gap is direct, at Γ."]}, "run_times": {"relaxation_and_ground_state": ["The learned potential PET-MAD, first guess at the structure, which DFT may not use (18 atoms): 15 s on 4 vCPUs (Intel Xeon).", "r²SCAN single point, 3 runs (18 atoms): from 11 s (36 k-points) to 29 s (192 k-points) on 4 vCPUs (AMD EPYC), summing to 66 s.", "r²SCAN relaxation (18 atoms, 75 k-points, 5 steps): 20 s on 4 vCPUs (AMD EPYC).", "r²SCAN single point with band energies (18 atoms, 75 k-points, bands at 58 k-points): 12 s on 16 vCPUs (AMD EPYC).", "r²SCAN single point with band energies (18 atoms, 75 k-points, bands at 3 k-points): 16 s on 4 vCPUs (AMD EPYC).", "r²SCAN+SOC single point with band energies (18 atoms, 36 k-points, bands at 9 k-points): 16 s on 16 vCPUs (AMD EPYC).", "Together these used 15 vCPU-minutes."]}}